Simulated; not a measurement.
{"material": "amorphous Si₂₁Ge₁₅Te₅₆Se₈", "nominal_atomic_percent": {"Ge": 15.0, "Se": 8.0, "Si": 21.0, "Te": 56.0}, "how_its_cells_were_made": "A learned potential (a NEP) cooled 6 melts of about 100 atoms (starting temperature 1200 K) at 0.7 K/ps, under 0.3 GPa, and another, PET-MAD, annealed them. VASP, in r²SCAN+rVV10 without spin, then relaxed each glass's atoms and volume at 0 K. The melts were cooled under a load, which was chosen to bring six trial glasses near their measured densities. So fast a quench leaves more disorder than a real glass has, and the composition may really crystallise or unmix.", "cell": "Number 1 of 6. One cell's values scatter about the glass's.", "atoms_in_the_cell": {"Ge": 15, "Se": 8, "Si": 21, "Te": 56}, "structure": {"method": "A learned potential's quench, last relaxed in r²SCAN+rVV10 by our DFT code.", "cubic_cell_side_angstrom": 15.095, "positions_angstrom": {"Ge": [[0.37, 2.25, 3.67], [5.13, 11.24, 9.66], [12.04, 10.28, 8.9], [10.67, 0.04, 8.75], [13.57, 1.08, 11.49], [4.41, 12.1, 2.67], [2.9, 13.08, 6.47], [6.92, 3.24, 2.25], [10.57, 11.62, 7.36], [4.3, 9.59, 3.22], [6.56, 12.04, 11.55], [3.99, 8.57, 12.56], [13.87, 1.16, 0.32], [9.29, 13.53, 4.99], [14.44, 10.49, 13.49]], "Se": [[11.56, 13.29, 13.23], [13.71, 10.75, 3.77], [9.37, 0.43, 3.46], [8.71, 13.31, 0.39], [7.39, 10.59, 1.86], [10.64, 5.4, 9.71], [13.11, 3.36, 10.81], [1.73, 2.66, 10.68]], "Si": [[0.48, 9.84, 10.41], [4.7, 4.88, 11.69], [10.83, 7.86, 6.9], [7.78, 14.65, 2.08], [9.93, 4.3, 7.84], [5.88, 10.55, 0.11], [10.83, 14.12, 0.16], [0.82, 11.08, 4.4], [9.87, 7.44, 8.97], [8.44, 12.54, 8.18], [12.95, 7.74, 0.19], [13.42, 2.62, 8.68], [0.58, 1.69, 12.43], [11.44, 0.41, 12.42], [9.58, 6.12, 1.16], [4.03, 3.39, 3.5], [13.51, 11.51, 1.59], [6.77, 5.46, 9.37], [3.41, 1.22, 11.31], [0.78, 4.53, 4.16], [7.57, 8.37, 2.39]], "Te": [[8.24, 14.88, 7.24], [13.25, 8.5, 7.36], [13.15, 2.47, 2.54], [4.28, 5.05, 9.19], [7.07, 5.79, 11.86], [11.88, 10.07, 0.22], [14.99, 7.71, 13.73], [9.46, 3.89, 2.3], [14.38, 7.72, 2.3], [7.19, 10.03, 13.1], [6.11, 13.73, 3.83], [11.41, 5.93, 14.51], [4.73, 12.79, 0.06], [1.86, 9.78, 8.26], [6.04, 7.96, 4.34], [13.8, 11.69, 10.2], [0.93, 5.52, 1.83], [14.9, 0.54, 5.49], [10.68, 8.99, 10.74], [7.44, 7.62, 8.29], [2.96, 4.72, 5.36], [14.0, 0.19, 9.04], [11.35, 2.26, 7.16], [2.04, 13.1, 3.49], [13.89, 5.34, 5.48], [4.14, 8.78, 0.65], [8.93, 12.47, 10.6], [11.13, 1.53, 14.7], [9.64, 1.32, 11.0], [10.02, 7.94, 2.87], [7.63, 3.37, 8.28], [6.77, 1.27, 0.56], [14.93, 4.46, 7.86], [6.12, 2.54, 4.61], [2.22, 0.57, 6.88], [2.1, 8.9, 4.5], [4.27, 8.73, 9.77], [3.04, 12.88, 9.37], [2.15, 14.85, 12.93], [10.08, 5.75, 5.72], [2.96, 6.06, 12.99], [1.96, 10.54, 12.31], [7.37, 6.97, 0.26], [0.36, 11.94, 6.76], [5.87, 14.14, 12.76], [5.3, 2.53, 12.34], [6.41, 11.26, 7.39], [14.96, 3.31, 14.15], [9.68, 9.77, 5.73], [0.59, 11.7, 0.4], [11.84, 13.45, 6.07], [2.51, 1.73, 2.28], [12.18, 13.56, 2.23], [4.98, 4.84, 1.65], [14.55, 7.57, 10.92], [4.6, 0.1, 9.33]]}}, "density": {"method": "The volume that VASP's r²SCAN+rVV10 gave after the learned potential's quench.", "known_error": "It was about 4% under the measured density in 32 chalcogenide glasses and films.", "g_per_cm3": 4.57}, "thermal_conductivity": {"method": "Calculated by the harmonic theory of Allen and Feldman, in r²SCAN+rVV10 without spin, by our plane-wave PAW DFT code. That relaxed the cell's atoms again at its volume, to 0.003 eV/Å, and found its force constants by perturbation theory, at 300 eV and Γ. They were interpolated to 4×4×4 wavevectors, with the long-ranged forces of the Born charges. A mode's diffusivity sums its couplings to the others by the heat flux, and we gave that sum's delta function a Gaussian's standard deviation of 0.35 meV, which is four spacings of the lower half of the modes. The modes have Bose–Einstein statistics, and the structure is frozen at every temperature. Anharmonicity, the long free paths of sound waves, any electrons' heat and a film's interfaces are left out.", "known_error": "It usually reads low, and it failed its check on changes. For about 35 chalcogenide glasses and films at room temperature, it gave a median of about 0.75 of the measured value, and 0.6 to 1.15 for eight in ten. Most bulk selenides read about 0.7, as did Ge₂Sb₂Te₅, the best-measured film, while one laboratory's films and two Te-rich glasses mostly read high. It followed the changes among bulk Ge–Ga–Se glasses, but among like tellurides it did worse than assuming none. Other temperatures are unchecked, and many such glasses soften or crystallise below 600 K.", "at_300_k_w_per_m_k": 0.123, "along_x_y_and_z_at_300_k_w_per_m_k": [0.122, 0.123, 0.123], "by_temperature_w_per_m_k": {"100 K": 0.113, "150 K": 0.118, "200 K": 0.121, "250 K": 0.122, "300 K": 0.123, "400 K": 0.123, "500 K": 0.124, "600 K": 0.124}}, "dielectric_response": {"method": "Perturbation theory in r²SCAN+rVV10 by our DFT code, on one shifted k-point, with the ions' part from the harmonic modes at Γ. One soft mode can dominate that part in a cell.", "known_error": "These weren't checked against measurements, and defect levels in a quenched cell's gap can inflate them. In 99 chalcogenide cells the electronic constant was a median 6% above that of a method in VASP, and the static one 9%.", "electronic_dielectric_constant": 9.32, "static_dielectric_constant": 13.5, "mean_born_charges_e": {"Ge": 1.75, "Se": -1.56, "Si": 1.99, "Te": -0.99}}, "run_times": ["r²SCAN+rVV10 relaxation, perturbation theory with a field and Allen–Feldman sums in our DFT code (100 atoms): 2,520 s on 16 vCPUs (AMD EPYC)."]}